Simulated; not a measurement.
{"formula": "Na2PtBr5", "space_group": "Cmcm", "property": "orbital make-up of the electronic states", "method": {"name": "r²SCAN+rVV10, with Löwdin's projections of the states", "program": "our DFT code", "known_error": "In our tests on 61 crystals, our DFT code and VASP agreed within 0.05 eV on a centre and 1 point on a share nine times in ten, but another choice of orbitals often changes a share by 10 to 60% of itself, and typically moves a centre by 0.1 eV, or by 0.3 for an early metal's d and 0.7 for a metal's p."}, "notes": ["Our DFT code projects the states on free atoms' orbitals, made orthogonal by Löwdin's method, and our own script averages over energy, so counts and shares are approximate.", "A shell's centre is the mean energy of the middle 80% of its filled states, over all its element's atoms, and its marks are the means around their 10% and 90% points. Its count includes its share of the bonds, so a formally empty shell has one too.", "Energies are from the Fermi level, and states are counted down to −12 eV, or −17 for Br 4p. A shell may have gaps between its marks, so its centre is a mean and needn't be a level. Weight in a distant band can pull a mark far out, and the centre too.", "Densities of states are of both spins, and are converged to about 5%, except beside narrow peaks and in dips. Those at the Fermi level are averaged over about 0.1 eV, so beside a steep edge they take in its tail.", "The rest of the states lies in shells that aren't named, such as most elements' outer s, or in no orbital, as between the atoms. Most metals' empty p shells aren't projected on, so their neighbours' counts and shares take in part of that weight.", "These states are calculated without spin–orbit coupling, which would split Br 4p and Pt 5d."], "caution": "The crystal's structure or ground state is in some doubt; see the notes after the results.", "structure": {"cell": {"a": 5.573, "b": 13.104, "c": 12.768}, "sites": [["Na", "8f", 0, 0.1709, 0.0759], ["Pt", "4c", 0, 0.8111, 0.25], ["Br", "4c", 0, 0.3118, 0.25], ["Br", "8f", 0, 0.0563, 0.6154], ["Br", "8f", 0, 0.3225, 0.611]], "relaxed_in": "r²SCAN+rVV10", "starting_structure": "a calculated one from the Alexandria database"}, "values": {"filled_shells": {"Pt 5d": {"electrons_per_atom": 8.5, "centre_eV": -3.37, "lower_mark_eV": -5.3, "upper_mark_eV": -1.3}, "Br 4p": {"electrons_per_atom": 5.4, "centre_eV": -2.86, "lower_mark_eV": -5.1, "upper_mark_eV": -1.4}}, "states_at_the_fermi_level_per_eV_per_atom": 0.062, "mean_states_per_eV_per_atom_in_ranges_from_the_fermi_level": {"−1.5 to 0 eV": 0.4, "−0.3 to 0 eV": 0.063, "0 to 0.3 eV": 0.064, "0 to 1.5 eV": 0.19}, "shares_at_the_fermi_level_percent": {"Br 4p": 51, "Pt 5d": 42, "the rest": 6}, "states_at_the_fermi_level_per_eV_per_atom_of_its_element": {"Pt 5d": 0.21, "Br 4p": 0.051}}, "ground_state": {"method": "r²SCAN+rVV10", "program": "our DFT code", "energy_above_hull_meV_per_atom": 68, "magnetic_order": "none"}, "notes_on_the_results": {"notes": ["Within 1.5 eV of the Fermi level the density of states, per eV and atom and averaged over about 0.1 eV, is highest (1.62) at the lower end of that range. Within 1.5 eV of the Fermi level it is lowest (0.061) at −0.45 eV.", "The remaining notes are on the crystal's structure and ground state.", "In our runs, under 1% of the halogen-rich crystals that began from a measured structure were metals without moments. So the real crystal may distort, split its valences or take moments, and have a gap, though HSE06 seldom opened one in such a metal's own structure."]}, "run_times": {"this_property": ["Our DFT code, r²SCAN+rVV10 single point with density of states (16 atoms, 147 k-points, 1,014-point k-mesh for the density of states): 59 s on 16 vCPUs (Intel Xeon)."]}}